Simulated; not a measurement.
{"formula": "PHF4", "space_group": "P2_1/c", "property": "vacancy", "of": {"defect": "P vacancy", "charge": 0}, "method": {"name": "r²SCAN+rVV10 supercell, relaxed in a fixed cell", "program": "dft", "known_error": "In 25 pure metals the vacancy's energy was 0.3 eV from the measured one on average and up to 1.1 eV off, and five vacancies other than O's in compounds with a gap were 0.2 to 1.1 eV too low; no alloy or metallic compound was checked, and of magnetic compounds only two oxides, whose O vacancies were 0.3 and 0.9 eV too high."}, "notes": ["Only the neutral defect was calculated, though in a crystal with a gap a charged one may cost less.", "The remaining notes are on the crystal's structure and ground state.", "In a crystal of molecules, the gap in r²SCAN+rVV10 was typically 35 to 45% narrower than by G₀W₀ in our tests."], "structure": {"cell": {"a": 4.447, "b": 7.814, "c": 9.224, "beta": 118.21}, "sites": [["P", "4e", 0.1872, 0.2138, 0.1779], ["H", "4e", 0.3373, 0.1082, 0.1104], ["F", "4e", 0.0557, 0.6399, 0.921], ["F", "4e", 0.1312, 0.5824, 0.383], ["F", "4e", 0.2457, 0.1972, 0.3565], ["F", "4e", 0.5113, 0.1584, 0.7405]], "relaxed_in": "r²SCAN+rVV10", "starting_structure": "a calculated one from the Materials Project"}, "values": {"formation_energy_with_its_atom_put_in_its_element_eV": null, "element_as": null, "change_of_net_moment_muB": null}, "ground_state": {"method": "r²SCAN+rVV10", "program": "dft", "energy_above_hull_meV_per_atom": 24, "magnetic_order": "none"}, "notes_on_the_results": {"notes": ["Its energy isn't settled. Of the 43 atoms over 5.0 Å away, it moves 2 by more than the 0.5 Å that is allowed. The largest such move is F's 0.75 Å, so the supercell may be too small for it, or the crystal unstable. In a supercell of 96 atoms that repeats every 11.3 Å, the calculation gave 2.86 eV for the vacancy, against black P (space group Cmce; measured enthalpies usually start from red P or else from white P, which lies higher). The cell's net moment changed by 1.00 μB. A lone vacancy's energy in this crystal may be very different, so nothing here counts as a value. A learned potential (PET-OMat) gave DFT its first guess. Ten further starting structures for DFT had a new bond or two between the vacancy's anions, or one anion moved into the empty site. One of the second kind gave the lowest form."]}, "run_times": {"this_property": ["The learned potential PET-OMat, relaxations of a supercell with a vacancy (95 atoms, 1 defect position): 7.5 min on 16 vCPUs (AMD EPYC).", "r²SCAN+rVV10 relaxation in a fixed cell, 25 runs (8 k-points): from 56 s (95 atoms, spin-polarised, 8 steps) to 7.4 min (95 atoms, 43 steps) on 16 vCPUs, summing to 60 min.", "r²SCAN+rVV10 single point, 25 runs: from 6 s (24 atoms, 64 k-points) to 71 s (95 atoms, 8 k-points, spin-polarised) on 16 vCPUs (AMD EPYC), summing to 15 min.", "r²SCAN+rVV10 single point (24 atoms, 32 k-points): 11 s on 4 vCPUs (AMD EPYC).", "Together these used 22 vCPU-hours.", "Its runs, timed or not, include those on the perfect crystal, but not any shared ones behind its element's energy."]}}